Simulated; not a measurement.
{"formula": "TiPdZn", "space_group": "I4mm", "property": "electric field gradients and quadrupole couplings", "method": {"name": "r²SCAN", "program": "our DFT code", "known_error": "In our tests on 74 crystals, none a known magnet or with a U, 83 quadrupole couplings lay typically 10% from the measured ones, but small ones can be far off, and in four salts with nearly degenerate d orbitals Fe's Mössbauer splittings were mostly 1.6 to 3 times too large."}, "notes": ["The gradients are for atoms at rest. Vzz is the tensor's principal value of largest size. A coupling is the size of eQVzz/h, for the isotope's tabulated quadrupole moment Q (Stone, IAEA, INDC(NDS)-0833, 2021).", "The gradient at Pd is what is left of large parts that cancel. In our repeats of gradients over 0.3 × 10²¹ V/m² that passed our other checks, our DFT code's and VASP's sizes differed by over a quarter at 3 of 36 sites of Pd and 12 of 55 of Pt.", "The gradients are those of the magnetic state, whose order, uneven filling of the orbitals or slight distortion can give a site a gradient or an asymmetry that the structure's symmetry forbids. Where it makes a site's atoms differ, the largest is given. An NQR line leaves out the hyperfine field of that order, which would split it.", "The remaining notes are on the crystal's structure and ground state.", "r²SCAN can give a metal moments that are too large, or that the real one lacks, and can choose the wrong order."], "caution": "Some of these results are doubtful; see the notes after them.", "structure": {"cell": {"a": 3.254, "c": 8.454}, "sites": [["Ti", "2a", 0, 0, 0], ["Pd", "2a", 0, 0, 0.3283], ["Zn", "2a", 0, 0, 0.6689]], "relaxed_in": "r²SCAN", "starting_structure": "a calculated one from the Open Quantum Materials Database"}, "values": {"sites": {"Ti": {"Vzz_1e21_V_per_m2": 1.26, "asymmetry": 0.0, "isotope": "49Ti", "quadrupole_coupling_size_MHz": 7.55, "highest_NQR_line_MHz": 1.62}, "Pd": {"Vzz_1e21_V_per_m2": -0.55, "asymmetry": 0.0, "isotope": "105Pd", "quadrupole_coupling_size_MHz": 8.76, "highest_NQR_line_MHz": 2.63}, "Zn": {"Vzz_1e21_V_per_m2": -1.21, "asymmetry": 0.0, "Vzz_axis": "along c (along its bonds to Pd and Ti)", "isotope": "67Zn", "quadrupole_coupling_size_MHz": 3.56, "highest_NQR_line_MHz": 1.07}}}, "ground_state": {"method": "r²SCAN", "program": "our DFT code", "energy_above_hull_meV_per_atom": 28, "magnetic_order": "antiferromagnetic"}, "notes_on_the_results": {"notes": ["At Ti and Pd, a coarser mesh of k-points may change the gradient by up to a quarter, or by 0.04 × 10²¹ V/m² where it is small.", "The remaining notes are on the crystal's structure and ground state.", "The crystal lies 28 meV per atom above another structure of this formula, one built by analogy with a form of TiPtAl, in space group P6_3/mmc."]}, "run_times": {"this_property": ["Our DFT code, r²SCAN single point with electric field gradients, 2 runs (6 atoms, spin-polarised): 10 s (1,960 k-points) and 18 s (4,410 k-points) on 16 vCPUs (AMD EPYC)."]}}